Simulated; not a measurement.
{"material": "amorphous SiO₂/largely crystalline HfO₂ with an oxide layer of 50% Al and 50% Be, at 3.6×10¹⁴ cations/cm²", "family": "thinner and thicker dipole layers between amorphous silica and largely crystalline hafnia", "design": {"dopant": "Be", "codopant": "Al", "share": 50, "cations": 4}, "added_cations_1e14_per_cm2": {"Al": 1.81, "Be": 1.81}, "method": "Learned potentials made this structure. NEP89 quenched the two films, and PET-MAD relaxed them, and then, with every mass set to 25 u, melted the middle of the stack at 5000 K, held it at 3200 K for 4.5 ps, cooled it to 1400 K in 9 ps and then to 100 K, and relaxed it. r²SCAN at 500 eV (PAW, Γ point, dipole correction) then relaxed it for up to 12 steps, towards 0.12 eV/Å. Atoms tagged 0 stayed where the potentials put them, and those tagged 2 moved as one body. The undoped stacks' and crystalline oxides' values were calculated beforehand in the DFT code, with the same PAW files. A threshold shift is the vacuum step of a blank, which is the same stack with a layer of HfO₂, less this stack's. The blank's layer has as many cations as this one. What HSE06 adds to the blank is taken from a blank with eight. No cell was tested for whether bonds still join the silica to the hafnia.", "check_against_measurements": "At this dose the method failed its check. With La, Al and Y, mean shifts from the blank were 0.165 V off, where predicting no shift gives 0.166, though the three came out in the measured order. From the stack with no layer, which wasn't the check's zero, they were 0.05 V off. The measured values were interpolated or scaled from other doses, and the other elements and quantities are unchecked at this one. Measured with Al alone, in other stacks: +40 mV for each 10¹⁴/cm² (Suarez-Segovia et al., IEEE Electron Device Letters), and +0.12 V for 0.56 nm of its oxide (Zheng et al., IEEE Transactions on Electron Devices, 2022). No measured shift was compared for Be.", "limits": "There is no silicon channel, gate metal or fixed charge, and the layer was put at the interface by hand. The potentials have no explicit long-range electrostatics. PET-MAD's energies favour large dipoles more than r²SCAN's do, so it probably exaggerates differences between layers. The slab's free faces can set its gap. The melt's height is fixed by an assumed volume for each oxide, which the added thickness mostly repeats.", "note": "This is one small glass. Its step scatters from glass to glass by 0.6 to 1.2 V, depending on the layer, so only the mean of many is a prediction. A state's shares are as the DFT code divides it among the atoms, and another division would give other shares.", "zero_of_the_shifts": "The blank only adds HfO₂ to HfO₂, which should shift nothing, yet its vacuum step lies 0.21 ± 0.05 V from that of the stack with no layer, for an unknown cause. So the zero of these shifts is unsure by about that much, and those from the blank were mostly more negative than the measured ones.", "threshold_shift_of_all_cells_V": {"mean": 0.135, "standard_error": 0.071, "cells": 126, "mean_from_the_stack_with_no_layer": 0.341}, "r2SCAN": {"vacuum_step_hafnia_less_silica_eV": -1.839, "slab_gap_eV": 4.397, "highest_filled_state_shares": {"O": 0.95, "Si": 0.02, "Hf": 0.03, "Al": 0.0, "Be": 0.01}, "lowest_empty_state_shares": {"O": 0.4, "Si": 0.0, "Hf": 0.6, "Al": 0.0, "Be": 0.0}, "threshold_shift_V": 0.226, "largest_force_left_eV_per_angstrom": 0.089, "dopants": {"Al": {"effective_coordination_number": 4.78, "oxygen_bond_angstrom": 1.872, "share_of_its_oxygens_on_Si": 0.3, "share_of_its_oxygens_on_Hf": 0.9}, "Be": {"effective_coordination_number": 3.34, "oxygen_bond_angstrom": 1.583, "share_of_its_oxygens_on_Si": 0.0, "share_of_its_oxygens_on_Hf": 1.0}}, "Si_O_Si_bridges": 43, "oxygens_on_one_Si": 10, "O_O_bonds": 0}, "structure_from_the_learned_potentials": {"cell_angstrom": [10.5, 10.5, 27.0], "elements": "O O O O O O Si O O O O Si O Si O O O O O O Si Si O O O Si O O Si Si O O Si O O O Si Si O O O Si O Si O Si O O O O O Si Si Si O O Si Si O Si O Si O Si O O O Si O O O Si O Hf Hf O O Hf O Hf Hf O O Hf O O Hf O O O O O Hf Hf Hf O O O O O O Hf O Hf O O O Hf O Hf O Hf Hf Hf O O Hf O O O O O O Hf O O O O O O O O Hf O O O Hf Hf O O Hf Hf O O O O O O Al Be Al O Be", "tags": "011100101001001010101011100101000010110010110100011001110010010011011101122211221122222221111111222122221222111221111121211112221121122121222111111111111", "positions_angstrom": [[5.513, 0.102, 5.474], [9.835, 0.524, 9.768], [9.652, 10.147, 14.653], [6.254, 6.794, 10.208], [1.048, 9.253, 6.237], [4.401, 6.578, 8.362], [4.309, 3.763, 9.582], [0.268, 1.223, 5.432], [6.379, 1.582, 12.285], [9.171, 1.807, 7.418], [7.974, 6.078, 5.304], [5.564, 2.965, 12.051], [6.774, 4.021, 6.283], [9.333, 6.546, 8.046], [8.395, 0.191, 11.87], [2.059, 8.61, 8.551], [9.922, 8.699, 11.187], [5.366, 3.629, 8.364], [9.484, 6.635, 9.634], [2.837, 3.448, 8.924], [5.176, 7.62, 9.294], [8.251, 4.642, 6.083], [4.309, 5.129, 10.51], [9.953, 6.1, 12.131], [6.361, 4.419, 11.843], [6.03, 10.327, 8.488], [4.247, 4.987, 6.32], [6.439, 0.182, 10.002], [10.263, 1.562, 8.571], [2.408, 8.357, 10.105], [8.074, 7.434, 7.491], [4.642, 2.486, 6.065], [9.298, 1.867, 5.798], [9.106, 3.44, 5.361], [0.427, 0.525, 12.266], [2.879, 0.58, 5.972], [6.814, 0.184, 11.589], [1.777, 7.024, 14.83], [4.71, 0.629, 7.947], [7.489, 8.835, 5.377], [3.064, 0.537, 13.057], [4.408, 0.924, 6.357], [1.443, 7.173, 10.645], [2.059, 0.537, 11.782], [7.22, 0.104, 7.434], [5.577, 5.78, 11.332], [5.75, 8.758, 8.25], [9.016, 5.047, 7.472], [2.831, 7.26, 6.416], [2.171, 1.764, 10.774], [2.114, 9.689, 10.943], [1.318, 0.357, 6.353], [1.547, 7.996, 7.143], [1.641, 3.135, 10.071], [6.237, 9.299, 12.198], [1.274, 4.137, 11.27], [7.268, 7.373, 6.058], [4.265, 6.544, 6.74], [6.681, 7.849, 14.538], [5.257, 3.793, 6.752], [1.049, 0.831, 7.89], [5.724, 8.194, 13.277], [5.643, 7.14, 6.098], [7.098, 10.354, 5.822], [4.758, 2.654, 10.677], [4.016, 8.185, 10.284], [0.276, 7.023, 7.426], [9.795, 10.298, 11.22], [4.599, 9.008, 14.173], [0.261, 2.933, 9.24], [8.124, 0.929, 5.16], [10.322, 7.119, 10.95], [5.63, 1.981, 18.099], [0.406, 1.953, 21.409], [0.407, 7.208, 21.407], [5.659, 3.106, 21.831], [2.32, 10.138, 18.317], [5.784, 3.244, 16.602], [9.16, 8.358, 21.832], [9.157, 9.793, 20.303], [0.655, 0.806, 17.704], [9.059, 4.827, 18.277], [2.151, 8.355, 21.833], [7.406, 7.209, 21.412], [7.406, 0.704, 19.823], [3.906, 0.704, 19.82], [2.157, 4.542, 20.31], [5.657, 8.357, 21.84], [9.157, 5.915, 21.781], [5.602, 4.697, 18.084], [7.404, 4.575, 16.12], [3.583, 9.446, 16.365], [5.627, 8.738, 16.056], [0.113, 1.368, 14.411], [7.321, 0.64, 17.68], [4.702, 1.41, 15.791], [7.41, 3.43, 20.016], [3.906, 5.955, 19.825], [0.41, 5.946, 19.828], [7.622, 2.179, 16.422], [0.408, 3.421, 20.018], [3.906, 7.206, 21.412], [5.654, 0.666, 21.777], [2.155, 9.791, 20.302], [10.318, 4.613, 16.132], [0.406, 8.67, 20.009], [2.159, 5.913, 21.782], [5.658, 4.546, 20.306], [10.206, 1.953, 16.346], [3.976, 0.711, 17.634], [3.716, 3.736, 16.14], [5.656, 9.794, 20.308], [9.16, 4.544, 20.309], [7.386, 5.88, 17.657], [1.951, 8.454, 14.129], [7.427, 9.643, 16.314], [3.289, 2.363, 14.539], [5.61, 9.93, 18.06], [2.154, 3.103, 21.838], [3.098, 6.598, 15.722], [3.907, 3.429, 20.021], [9.478, 3.122, 14.078], [2.147, 4.791, 18.03], [3.644, 6.247, 17.583], [4.629, 3.154, 13.354], [9.155, 0.663, 21.776], [3.907, 8.677, 20.023], [0.406, 0.696, 19.824], [5.596, 7.126, 17.224], [9.198, 10.334, 18.062], [7.405, 5.956, 19.828], [8.877, 7.222, 17.305], [9.478, 8.904, 16.155], [9.157, 3.105, 21.836], [5.655, 5.915, 21.78], [1.558, 5.751, 13.873], [7.407, 1.96, 21.405], [0.171, 5.926, 17.477], [7.406, 8.677, 20.021], [2.155, 0.661, 21.774], [3.906, 1.956, 21.406], [0.374, 4.511, 13.013], [1.974, 0.757, 15.236], [2.186, 7.479, 17.974], [0.41, 7.201, 15.789], [1.526, 2.871, 13.767], [5.254, 6.798, 12.565], [2.333, 2.086, 17.703], [2.975, 9.788, 14.554], [2.179, 8.91, 17.305], [8.997, 3.423, 15.854], [0.731, 9.502, 16.801], [2.635, 3.518, 17.272]]}, "structure_after_r2SCAN": {"cell_angstrom": [10.5, 10.5, 27.0], "elements": "O O O O O O Si O O O O Si O Si O O O O O O Si Si O O O Si O O Si Si O O Si O O O Si Si O O O Si O Si O Si O O O O O Si Si Si O O Si Si O Si O Si O Si O O O Si O O O Si O Hf Hf O O Hf O Hf Hf O O Hf O O Hf O O O O O Hf Hf Hf O O O O O O Hf O Hf O O O Hf O Hf O Hf Hf Hf O O Hf O O O O O O Hf O O O O O O O O Hf O O O Hf Hf O O Hf Hf O O O O O O Al Be Al O Be", "tags": "011100101001001010101011100101000010110010110100011001110010010011011101122211221122222221111111222122221222111221111121211112221121122121222111111111111", "positions_angstrom": [[5.513, 0.102, 5.474], [9.797, 0.532, 9.733], [9.476, 10.265, 14.424], [6.256, 6.778, 10.178], [1.048, 9.253, 6.237], [4.401, 6.578, 8.362], [4.304, 3.747, 9.572], [0.268, 1.223, 5.432], [6.324, 1.577, 12.312], [9.171, 1.807, 7.418], [7.974, 6.078, 5.304], [5.548, 2.972, 12.026], [6.774, 4.021, 6.283], [9.333, 6.546, 8.046], [8.375, 0.281, 11.846], [2.059, 8.61, 8.551], [9.854, 8.746, 11.147], [5.366, 3.629, 8.364], [9.476, 6.642, 9.628], [2.837, 3.448, 8.924], [5.171, 7.622, 9.29], [8.251, 4.642, 6.083], [4.302, 5.11, 10.502], [9.828, 6.223, 12.134], [6.378, 4.399, 11.791], [6.03, 10.327, 8.488], [4.247, 4.987, 6.32], [6.43, 0.222, 9.991], [10.263, 1.562, 8.571], [2.404, 8.379, 10.102], [8.074, 7.434, 7.491], [4.642, 2.486, 6.065], [9.298, 1.867, 5.798], [9.106, 3.44, 5.361], [0.406, 0.551, 12.186], [2.879, 0.58, 5.972], [6.795, 0.21, 11.573], [1.671, 7.142, 14.585], [4.71, 0.629, 7.947], [7.489, 8.835, 5.377], [3.04, 0.629, 12.956], [4.408, 0.924, 6.357], [1.406, 7.242, 10.681], [2.024, 0.599, 11.692], [7.22, 0.104, 7.434], [5.584, 5.76, 11.294], [5.75, 8.758, 8.25], [9.016, 5.047, 7.472], [2.831, 7.26, 6.416], [2.111, 1.876, 10.769], [2.136, 9.768, 10.851], [1.318, 0.357, 6.353], [1.547, 7.996, 7.143], [1.595, 3.223, 10.025], [6.26, 9.29, 12.131], [1.173, 4.273, 11.16], [7.268, 7.373, 6.058], [4.265, 6.544, 6.74], [6.62, 7.914, 14.482], [5.257, 3.793, 6.752], [1.049, 0.831, 7.89], [5.684, 8.203, 13.191], [5.643, 7.14, 6.098], [7.098, 10.354, 5.822], [4.741, 2.632, 10.665], [4.008, 8.171, 10.291], [0.276, 7.023, 7.426], [9.75, 10.334, 11.182], [4.51, 9.034, 14.004], [0.233, 2.958, 9.194], [8.124, 0.929, 5.16], [10.279, 7.18, 10.934], [5.453, 2.136, 17.822], [0.225, 2.112, 21.143], [0.226, 7.367, 21.142], [5.478, 3.265, 21.565], [2.135, 10.27, 18.055], [5.613, 3.389, 16.32], [8.98, 8.516, 21.566], [8.977, 9.952, 20.038], [0.466, 0.923, 17.441], [8.89, 4.94, 17.995], [1.971, 8.514, 21.568], [7.225, 7.368, 21.146], [7.225, 0.863, 19.557], [3.725, 0.862, 19.555], [1.976, 4.701, 20.045], [5.476, 8.516, 21.574], [8.976, 6.074, 21.515], [5.441, 4.83, 17.815], [7.238, 4.716, 15.844], [3.415, 9.557, 16.15], [5.475, 8.878, 15.909], [-0.051, 1.477, 14.209], [7.151, 0.805, 17.422], [4.538, 1.474, 15.56], [7.229, 3.589, 19.75], [3.726, 6.114, 19.56], [0.229, 6.105, 19.562], [7.448, 2.32, 16.145], [0.227, 3.58, 19.752], [3.725, 7.365, 21.146], [5.473, 0.825, 21.512], [1.975, 9.95, 20.036], [10.146, 4.752, 15.807], [0.226, 8.829, 19.743], [1.978, 6.072, 21.516], [5.477, 4.705, 20.04], [10.022, 2.1, 16.124], [3.782, 0.856, 17.393], [3.544, 3.845, 15.925], [5.475, 9.953, 20.042], [8.98, 4.703, 20.044], [7.216, 6.008, 17.387], [1.841, 8.568, 13.872], [7.269, 9.804, 16.096], [3.138, 2.449, 14.36], [5.439, 10.084, 17.818], [1.974, 3.262, 21.573], [2.99, 6.761, 15.5], [3.726, 3.588, 19.756], [9.309, 3.206, 13.835], [1.964, 4.929, 17.768], [3.484, 6.39, 17.358], [4.604, 3.235, 13.311], [8.975, 0.822, 21.51], [3.727, 8.836, 19.757], [0.225, 0.856, 19.558], [5.433, 7.274, 17.065], [9.019, 10.502, 17.824], [7.225, 6.115, 19.562], [8.719, 7.328, 17.039], [9.289, 9.001, 15.883], [8.976, 3.264, 21.57], [5.474, 6.074, 21.514], [1.525, 5.83, 13.678], [7.226, 2.119, 21.139], [0.003, 6.041, 17.188], [7.225, 8.836, 19.755], [1.974, 0.82, 21.508], [3.725, 2.115, 21.141], [0.258, 4.606, 12.909], [1.792, 0.842, 15.053], [2.012, 7.605, 17.736], [0.282, 7.311, 15.515], [1.382, 2.941, 13.578], [5.258, 6.776, 12.526], [2.148, 2.225, 17.458], [2.874, 9.87, 14.374], [1.978, 9.029, 17.068], [8.808, 3.554, 15.589], [0.522, 9.587, 16.582], [2.449, 3.652, 17.033]]}, "run_times": ["melt and quench of 2 cells with the learned potential PET-MAD, 64 runs (153 atoms): 2,022 to 5,559 s each on 4 vCPUs (AMD EPYC, Intel Xeon).", "r²SCAN relaxation, 128 runs (153 atoms): 87 to 717 s each on 16 vCPUs (AMD EPYC, Intel Xeon).", "HSE06 single point, 4 runs (153 atoms): 352 to 826 s each on 16 vCPUs (AMD EPYC, Intel Xeon)."]}